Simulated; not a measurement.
{"formula": "BaZnOS", "space_group": "P3m1", "property": "relaxed structure and formation energy", "method": {"name": "r²SCAN", "program": "dft", "known_error": "On compounds other than oxides and halides in our tests, it missed measured formation enthalpies by 0.06 eV per atom and volumes by 1.6% on average. Its competing phases and elements may have used any of our builds. Put on one zero, their energies agreed within 0.13 meV per atom in nine of ten, but about one magnetic run in fifty ended in another state."}, "notes": ["A learned potential took the relaxation's first steps, and DFT finished it. No distortion of lower symmetry was looked for, except any that an order of spins or orbitals brings, so the crystal may be unstable against one.", "The hull is built from a list of measured and predicted phases of these elements, in the same method. Most of those were relaxed by a learned potential and then loosely by DFT, which in a few left the potential's cell as it was.", "The gap in r²SCAN is typically 20 to 30% too narrow, by our tests."], "structure": {"cell": {"a": 4.025, "c": 6.111}, "sites": [["Ba", "1a", 0, 0, 0], ["Zn", "1b", "1/3", "2/3", 0.4648], ["O", "1b", "1/3", "2/3", 0.1555], ["S", "1c", "2/3", "1/3", 0.5975]], "relaxed_in": "r²SCAN", "before_relaxation": {"source": "a calculated one from the Alexandria database", "space_group": "P3m1", "cell": {"a": 4.067, "c": 6.204}, "sites": [["Ba", "1a", 0, 0, 0], ["Zn", "1b", "1/3", "2/3", 0.4675], ["O", "1b", "1/3", "2/3", 0.1575], ["S", "1c", "2/3", "1/3", 0.6022]]}}, "values": {"formation_energy_eV_per_atom": -1.962, "energy_above_hull_meV_per_atom": 92, "cohesive_energy_eV_per_atom": 4.29, "band_gap_eV": 2.74, "gap_is_direct": false, "least_direct_gap_eV": 2.91, "density_g_per_cm3": 4.86, "volume_Å3_per_atom": 21.43, "magnetic_order": "none", "dimensions_of_bonding": 3, "is_polar": true, "nearest_neighbours_Å": {"Zn–O": 1.89, "Zn–S": 2.46, "Ba–O": 2.51}, "neighbours": {"Ba": "3 O at 2.51 Å and 3 S at 3.38 Å [BaO₃S₃ octahedron, uneven bonds, angles 73 to 107°]", "Zn": "1 O at 1.89 Å and 3 S at 2.46 Å [ZnOS₃ tetrahedron]", "O": "1 Zn at 1.89 Å and 3 Ba at 2.51 Å", "S": "3 Zn at 2.46 Å and 3 Ba at 3.38 Å"}, "shortest_distances_of_other_pairs_Å": {"Ba–Zn": 3.67}, "lowest_mixture_of_other_formulas": [{"formula": "BaS", "space_group": "Fm-3m", "share_of_atoms": 0.5, "formation_energy_eV_per_atom": -2.428, "structure_is_from": "the Materials Project"}, {"formula": "ZnO", "space_group": "P6_3mc", "share_of_atoms": 0.5, "formation_energy_eV_per_atom": -1.636, "structure_is_from": "the Materials Project"}], "energy_above_that_mixture_meV_per_atom": 70}, "measured": ["Measured on BaZnSO (Cmcm): band gap 3.9 eV (powder, diffuse reflectance).", "Measured on BaZnSO (Cmcm): optical gap 3.9 eV (give or take 0.3, at an unstated temperature, by diffuse-reflectance spectroscopy).", "Measured on BaZnSO (Cmcm): volume 19.47 Å³/atom (240 K, diffraction)."], "notes_on_the_results": {"notes": ["Through its 3 O and 3 S, Ba shares edges with 6 Ba and 3 Zn, and corners with 6 Zn. Through its 1 O and 3 S, Zn shares edges with 3 Ba, and corners with 6 Ba and 6 Zn (Zn–S–Zn 110°).", "The formation energy is relative to bcc Ba, hcp Zn, O₂ molecules and orthorhombic S₈.", "The crystal lies 92 meV per atom above another structure of this formula, a measured one (COD 4310117) in space group Cmcm. That structure has a formation energy of −2.054 eV per atom and 19.5 Å³ per atom, and is listed with 8 atoms in its primitive cell. On its own mesh of k-points, that structure's gap is 2.7 eV in r²SCAN.", "No moments survive from a start with parallel spins.", "The band gap is indirect, from K to Γ. The least direct gap lies at Γ."]}, "run_times": {"relaxation_and_ground_state": ["The learned potential PET-MAD, first guess at the structure, which DFT may not use (4 atoms): 10 s on 4 vCPUs (AMD EPYC).", "r²SCAN single point, 2 runs (4 atoms): 9 s (144 k-points, spin-polarised) and 10 s (450 k-points) on 4 vCPUs (AMD EPYC).", "r²SCAN relaxation (4 atoms, 144 k-points, 6 steps): 10 s on 4 vCPUs (AMD EPYC).", "r²SCAN single point with band energies, 2 runs (4 atoms, 144 k-points): 7 s (bands at 16 k-points) and 11 s (bands at 104 k-points) on 4 vCPUs (AMD EPYC).", "Together these used 3.8 vCPU-minutes."]}}